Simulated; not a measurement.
{"formula": "La2MnAlS6", "space_group": "P2_1/c", "property": "band gap and magnetic moments under pressure", "method": {"name": "r²SCAN, from cells of slightly less and more volume with the shape and atoms relaxed, at 0 K", "program": "dft", "known_error": "In our tests of r²SCAN on nine mostly stiff crystals without moments, the gap's dE/d ln V was on average 1.0 eV from the measured one and its dE/dP 7 meV per GPa, though a soft crystal's error per GPa can be many times that, and those tests say nothing of a magnet's slopes."}, "notes": ["The remaining notes are on the crystal's structure and ground state.", "r²SCAN can choose the wrong magnetic order, or give one to a crystal that really has none."], "caution": "Some of these results are doubtful; see the notes after them.", "structure": {"cell": {"a": 6.356, "b": 7.217, "c": 11.149, "beta": 124.33}, "sites": [["La", "4e", 0.2878, 0.1052, 0.7508], ["Mn", "2a", 0, 0, 0], ["Al", "2d", 0.5, 0, 0.5], ["S", "4e", 0.1478, 0.009, 0.2477], ["S", "4e", 0.2437, 0.6711, 0.0461], ["S", "4e", 0.3554, 0.1803, 0.0462]], "relaxed_in": "r²SCAN", "starting_structure": "a calculated one from the Alexandria database"}, "values": {"gap_slope_with_pressure_meV_per_GPa": 10.7, "gap_slope_with_log_volume_eV": -0.74, "least_direct_gap_slope_with_log_volume_eV": -0.65, "log_moment_slope_with_log_volume": 0.31, "hydrostatic_bulk_modulus_GPa": 68.8}, "ground_state": {"method": "r²SCAN", "program": "dft", "energy_above_hull_meV_per_atom": 52, "band_gap_eV": 0.76, "magnetic_order": "antiferromagnetic"}, "notes_on_the_results": {"notes": ["With 2% less and more volume (steps of 0.02 in ln V), and the shape and atoms relaxed, in the same magnetic order, the pressure changes by +1.45 and −1.30 GPa, which is a bulk modulus of 68.8 GPa. Each 1% of volume changes a by 0.40%, b by 0.45% and c by 0.21%, and the angles too.", "The r²SCAN gap changes by +16 meV when squeezed and by −14 meV when stretched, so dE/d ln V is −0.74 eV and dE/dP is 10.7 meV per GPa.", "The least direct gap changes by +15 meV when squeezed and by −11 meV when stretched, so its dE/d ln V is −0.65 eV and its dE/dP is 9.5 meV per GPa.", "The integral of the spin density's size, which is 0.46 μB per atom, changes by −0.65% when squeezed and by +0.61% when stretched, so d ln m/d ln V is 0.31.", "A slope of under 1 eV in the volume is within the method's error, so even its sign is unsure.", "The remaining notes are on the crystal's structure and ground state.", "Without a U, the gap in r²SCAN of a compound with moments on an open d shell can be several times too narrow."]}, "run_times": {"this_property": ["r²SCAN relaxation in a fixed cell, 9 runs (40 atoms, 48 k-points, spin-polarised): from 84 s (3 steps) to 2.9 min (5 steps) on 16 vCPUs (AMD EPYC), summing to 20 min.", "r²SCAN single point with band energies, 3 runs (40 atoms, 48 k-points, bands at 54 k-points, spin-polarised): 71 to 88 s each on 16 vCPUs (AMD EPYC), summing to 4.1 min.", "Together these used 6.4 vCPU-hours."]}}